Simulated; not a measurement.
{"material": "amorphous SiO₂/largely crystalline HfO₂ with an oxide layer of 75% Sr and 25% Sn", "family": "dipole layers between amorphous silica and largely crystalline hafnia", "design": {"dopant": "Sr", "codopant": "Sn", "share": 25}, "added_cations_1e14_per_cm2": {"Sn": 1.81, "Sr": 5.44}, "method": "Learned potentials made this structure. NEP89 quenched the two films, and PET-MAD relaxed them, and then, with every mass set to 25 u, melted the middle of the stack at 5000 K, held it at 3200 K for 4.5 ps, cooled it to 1400 K in 9 ps and then to 100 K, and relaxed it. r²SCAN at 500 eV (PAW, Γ point, dipole correction) then relaxed it for up to 12 steps, towards 0.12 eV/Å. Atoms tagged 0 stayed where the potentials put them, and those tagged 2 moved as one body. The undoped stacks' and crystalline oxides' values were calculated beforehand in the DFT code, with the same PAW files. A threshold shift is the vacuum step of a blank, which is the same stack with a layer of HfO₂, less this stack's.", "check_against_measurements": "This method missed its check: for six elements, differences between mean shifts were 0.32 V off, where 0.25 was allowed and predicting no change gives 0.44. That supports a large change's direction, and not its size. The other quantities are unchecked. No measured shift was compared for Sn. Measured with Sr alone, in other stacks: the most negative of five caps of unknown dose (Kirsch et al., Applied Physics Letters, 2008), whose shifts were 0.25 to 0.6 V in size (Sivasubramani et al., VLSI Symposium 2007).", "limits": "There is no silicon channel, gate metal or fixed charge, and the layer was put at the interface by hand. The potentials have no explicit long-range electrostatics. PET-MAD's energies favour large dipoles more than r²SCAN's do, so it probably exaggerates differences between layers. The slab's free faces can set its gap. The melt's height is fixed by an assumed volume for each oxide, which the added thickness mostly repeats.", "note": "This is one small glass. Its step scatters from glass to glass by 0.6 to 1.2 V, depending on the layer, so only the mean of many is a prediction. A state's shares are as the DFT code divides it among the atoms, and another division would give other shares.", "zero_of_the_shifts": "The blank only adds HfO₂ to HfO₂, which should shift nothing, yet its vacuum step lies 0.26 ± 0.05 V from that of the stack with no layer, for an unknown cause. So the zero of these shifts is unsure by about that much, and those from the blank were mostly more negative than the measured ones.", "threshold_shift_of_all_cells_V": {"mean": -0.89, "standard_error": 0.088, "cells": 121, "mean_from_the_stack_with_no_layer": -0.623}, "r2SCAN": {"vacuum_step_hafnia_less_silica_eV": -0.167, "slab_gap_eV": 3.338, "highest_filled_state_shares": {"O": 0.95, "Si": 0.0, "Hf": 0.05, "Sr": 0.0, "Sn": 0.0}, "lowest_empty_state_shares": {"O": 0.6, "Si": 0.05, "Hf": 0.04, "Sr": 0.05, "Sn": 0.26}, "threshold_shift_V": -1.456, "largest_force_left_eV_per_angstrom": 0.073, "dopants": {"Sn": {"effective_coordination_number": 4.78, "oxygen_bond_angstrom": 2.011, "share_of_its_oxygens_on_Si": 0.2, "share_of_its_oxygens_on_Hf": 0.8}, "Sr": {"effective_coordination_number": 5.99, "oxygen_bond_angstrom": 2.564, "share_of_its_oxygens_on_Si": 0.21, "share_of_its_oxygens_on_Hf": 0.89}}, "Si_O_Si_bridges": 43, "oxygens_on_one_Si": 10, "O_O_bonds": 0}, "structure_from_the_learned_potentials": {"cell_angstrom": [10.5, 10.5, 29.0], "elements": "O Si O Si O O O Si Si Si Si O O O O O O O Si O O O O O O O O Si Si O O O Si Si Si Si O O O O O Si O Si Si O O Si O O O Si Si Si O O Si O O O O O O O O O O Si Si O O Si O O O O Hf O Hf O Hf O O O O O O O Hf O O O O Hf O Hf Hf Hf Hf Hf O O O O O O O O Hf Hf O O O O O O O O Hf Hf O O Hf O Hf O O Hf O Hf O Hf O O Hf O Hf O Hf Hf O Hf O O Sr O O O O Sr Sr O Sr Sr Sn O O O Sn Sr O O", "tags": "111000110111011110001100110111010010110011110001111000000001000001000001122112111111121221121221221122221211112111222112122222222112112122121122111111111111111111", "positions_angstrom": [[1.428, 2.869, 16.295], [3.804, 2.349, 12.048], [7.093, 1.883, 10.403], [8.991, 2.382, 6.415], [5.299, 9.043, 7.314], [9.316, 6.219, 5.329], [3.646, 1.143, 13.189], [10.479, 0.798, 13.252], [4.609, 7.704, 7.897], [1.741, 4.544, 11.454], [6.958, 2.481, 11.913], [1.465, 0.058, 10.201], [9.418, 9.768, 7.676], [0.376, 2.226, 13.852], [6.872, 5.636, 9.635], [2.183, 6.073, 11.734], [4.296, 5.136, 9.657], [3.86, 3.095, 8.202], [1.38, 1.75, 6.774], [6.755, 5.609, 5.322], [0.169, 4.35, 11.883], [4.88, 7.596, 9.493], [10.026, 8.776, 5.328], [5.055, 3.831, 6.063], [8.006, 3.728, 11.824], [9.302, 0.927, 9.435], [8.08, 2.36, 7.769], [5.434, 6.179, 10.155], [0.174, 3.14, 15.229], [9.402, 0.046, 14.174], [10.437, 7.407, 7.527], [7.331, 1.617, 13.206], [5.292, 5.45, 5.995], [2.692, 6.386, 6.346], [2.655, 0.9, 9.468], [8.342, 5.941, 8.955], [5.492, 6.29, 11.755], [9.377, 5.416, 10.061], [0.071, 2.704, 6.687], [8.96, 0.892, 5.71], [1.955, 4.201, 9.859], [2.914, 10.178, 13.507], [0.333, 4.671, 14.768], [10.348, 0.045, 10.282], [9.948, 10.167, 6.178], [8.339, 5.241, 7.514], [8.464, 3.611, 5.496], [7.77, 1.36, 9.034], [9.929, 0.524, 11.765], [3.091, 9.822, 15.067], [5.34, 2.878, 12.061], [4.161, 2.634, 6.68], [5.199, 0.071, 7.829], [8.218, 5.172, 5.895], [0.951, 0.298, 6.176], [2.693, 2.35, 6.008], [10.4, 7.28, 5.896], [2.547, 5.174, 7.439], [3.906, 0.121, 8.807], [10.049, 8.931, 10.016], [8.208, 7.57, 8.796], [5.4, 6.366, 7.362], [3.919, 6.022, 5.312], [6.625, 0.3, 8.537], [1.715, 1.569, 8.337], [3.345, 1.772, 10.627], [4.995, 1.237, 6.703], [9.597, 8.398, 8.526], [3.162, 4.442, 8.767], [3.12, 7.67, 7.24], [1.366, 6.71, 5.494], [9.131, 4.875, 11.619], [3.879, 2.417, 18.006], [1.939, 9.718, 23.684], [1.94, 6.22, 23.688], [0.549, 8.16, 17.936], [4.533, 0.926, 19.475], [1.937, 2.717, 23.684], [10.495, 6.245, 15.915], [2.202, 6.336, 16.48], [1.825, 2.424, 18.306], [3.025, 7.858, 18.8], [5.588, 4.775, 17.54], [2.859, 4.603, 18.85], [6.57, 2.295, 16.203], [4.344, 4.47, 21.675], [1.022, 7.421, 14.195], [9.593, 4.475, 21.673], [3.09, 7.968, 23.26], [6.377, 7.938, 17.466], [6.404, 10.155, 15.336], [9.597, 7.968, 21.675], [0.331, 2.975, 19.639], [3.086, 0.968, 23.257], [6.864, 0.97, 21.871], [9.506, 4.689, 19.396], [0.503, 9.718, 22.155], [5.754, 6.219, 22.159], [6.603, 7.934, 19.422], [2.031, 9.675, 18.793], [9.59, 0.974, 21.672], [1.619, 4.47, 21.87], [9.63, 9.722, 23.623], [9.628, 2.722, 23.624], [8.199, 3.599, 18.463], [9.632, 6.22, 23.63], [9.432, 7.969, 15.553], [8.595, 10.398, 16.675], [7.607, 8.698, 16.065], [6.434, 6.13, 13.521], [6.868, 4.471, 21.869], [8.361, 6.503, 19.44], [6.289, 4.692, 14.827], [8.222, 9.148, 19.267], [4.34, 0.969, 21.674], [7.191, 6.219, 23.687], [4.381, 9.72, 23.632], [7.084, 7.781, 14.29], [9.784, 8.0, 19.556], [8.335, 0.97, 23.256], [0.449, 9.65, 20.077], [4.381, 6.217, 23.628], [8.34, 7.969, 23.259], [1.624, 7.969, 21.868], [3.086, 4.467, 23.258], [7.188, 2.722, 23.686], [6.871, 7.968, 21.87], [5.75, 2.721, 22.158], [7.19, 9.718, 23.685], [7.803, 1.142, 15.166], [8.607, 5.603, 16.239], [5.752, 9.718, 22.159], [3.916, 10.179, 17.916], [5.625, 6.185, 19.997], [0.501, 2.72, 22.155], [1.028, 0.614, 17.723], [8.338, 4.47, 23.258], [1.615, 0.969, 21.868], [7.331, 4.159, 16.606], [0.503, 6.22, 22.159], [5.667, 9.724, 19.995], [4.816, 4.419, 19.324], [4.346, 7.975, 21.677], [4.378, 2.719, 23.627], [3.789, 4.583, 15.816], [4.304, 6.516, 14.307], [2.577, 0.968, 19.683], [0.494, 6.282, 20.06], [5.571, 2.659, 20.006], [4.133, 8.074, 16.489], [9.398, 8.191, 13.041], [3.336, 8.932, 12.573], [9.048, 1.01, 18.999], [4.512, 1.061, 15.971], [1.841, 6.306, 18.469], [0.169, 5.26, 17.802], [8.487, 6.042, 12.562], [1.301, 10.366, 13.332], [2.746, 7.15, 13.269], [0.508, 9.708, 15.841], [2.746, 3.564, 12.365], [9.172, 2.746, 15.757]]}, "structure_after_r2SCAN": {"cell_angstrom": [10.5, 10.5, 29.0], "elements": "O Si O Si O O O Si Si Si Si O O O O O O O Si O O O O O O O O Si Si O O O Si Si Si Si O O O O O Si O Si Si O O Si O O O Si Si Si O O Si O O O O O O O O O O Si Si O O Si O O O O Hf O Hf O Hf O O O O O O O Hf O O O O Hf O Hf Hf Hf Hf Hf O O O O O O O O Hf Hf O O O O O O O O Hf Hf O O Hf O Hf O O Hf O Hf O Hf O O Hf O Hf O Hf Hf O Hf O O Sr O O O O Sr Sr O Sr Sr Sn O O O Sn Sr O O", "tags": "111000110111011110001100110111010010110011110001111000000001000001000001122112111111121221121221221122221211112111222112122222222112112122121122111111111111111111", "positions_angstrom": [[1.813, 2.985, 16.203], [3.891, 2.388, 11.994], [7.139, 1.894, 10.392], [8.991, 2.382, 6.415], [5.299, 9.043, 7.314], [9.316, 6.219, 5.329], [3.817, 1.176, 13.12], [10.768, 0.842, 13.153], [4.609, 7.704, 7.897], [1.825, 4.578, 11.441], [7.045, 2.537, 11.884], [1.51, -0.061, 10.085], [9.418, 9.768, 7.676], [0.796, 2.199, 13.818], [6.884, 5.631, 9.635], [2.306, 6.104, 11.667], [4.313, 5.132, 9.642], [3.86, 3.095, 8.202], [1.38, 1.75, 6.774], [6.755, 5.609, 5.322], [0.251, 4.388, 11.859], [4.887, 7.595, 9.486], [10.026, 8.776, 5.328], [5.055, 3.831, 6.063], [8.076, 3.792, 11.754], [9.307, 0.905, 9.403], [8.08, 2.36, 7.769], [5.444, 6.179, 10.151], [0.566, 3.204, 15.13], [9.653, 0.106, 14.034], [10.437, 7.407, 7.527], [7.46, 1.702, 13.174], [5.292, 5.45, 5.995], [2.692, 6.386, 6.346], [2.663, 0.89, 9.458], [8.342, 5.941, 8.955], [5.522, 6.325, 11.743], [9.439, 5.415, 9.992], [0.071, 2.704, 6.687], [8.96, 0.892, 5.71], [1.964, 4.199, 9.847], [3.136, 10.184, 13.415], [0.743, 4.718, 14.628], [10.4, 0.066, 10.232], [9.948, 10.167, 6.178], [8.339, 5.241, 7.514], [8.464, 3.611, 5.496], [7.78, 1.354, 9.025], [10.172, 0.772, 11.662], [3.32, 9.898, 14.985], [5.422, 2.925, 11.991], [4.161, 2.634, 6.68], [5.199, 0.071, 7.829], [8.218, 5.172, 5.895], [0.951, 0.298, 6.176], [2.693, 2.35, 6.008], [10.4, 7.28, 5.896], [2.547, 5.174, 7.439], [3.906, 0.121, 8.807], [10.032, 8.947, 10.022], [8.208, 7.57, 8.796], [5.4, 6.366, 7.362], [3.919, 6.022, 5.312], [6.625, 0.3, 8.537], [1.715, 1.569, 8.337], [3.32, 1.776, 10.62], [4.995, 1.237, 6.703], [9.597, 8.398, 8.526], [3.162, 4.442, 8.767], [3.12, 7.67, 7.24], [1.366, 6.71, 5.494], [9.226, 4.909, 11.56], [4.285, 2.577, 17.819], [2.426, 9.922, 23.546], [2.427, 6.424, 23.551], [1.001, 8.336, 17.804], [5.003, 1.117, 19.319], [2.424, 2.922, 23.547], [10.891, 6.319, 15.758], [2.582, 6.454, 16.328], [2.261, 2.56, 18.2], [3.465, 8.0, 18.631], [6.037, 4.946, 17.46], [3.308, 4.786, 18.683], [6.921, 2.403, 16.147], [4.831, 4.675, 21.537], [1.333, 7.452, 14.068], [10.08, 4.68, 21.536], [3.577, 8.173, 23.122], [6.769, 8.058, 17.384], [6.738, 10.244, 15.265], [10.084, 8.172, 21.538], [0.791, 3.152, 19.536], [3.573, 1.173, 23.12], [7.352, 1.175, 21.734], [9.941, 4.866, 19.292], [0.991, 9.922, 22.017], [6.242, 6.424, 22.022], [7.061, 8.123, 19.324], [2.5, 9.833, 18.648], [10.077, 1.179, 21.534], [2.106, 4.675, 21.732], [10.117, 9.926, 23.485], [10.115, 2.927, 23.487], [8.65, 3.758, 18.35], [10.119, 6.424, 23.493], [9.783, 8.056, 15.472], [8.959, 10.522, 16.564], [7.968, 8.803, 15.984], [6.637, 6.218, 13.467], [7.356, 4.676, 21.731], [8.826, 6.677, 19.348], [6.588, 4.774, 14.743], [8.689, 9.315, 19.106], [4.827, 1.174, 21.537], [7.678, 6.424, 23.55], [4.868, 9.925, 23.495], [7.352, 7.832, 14.264], [10.246, 8.184, 19.432], [8.822, 1.175, 23.119], [0.924, 9.823, 19.944], [4.868, 6.422, 23.49], [8.827, 8.173, 23.121], [2.111, 8.174, 21.731], [3.573, 4.672, 23.121], [7.675, 2.926, 23.548], [7.358, 8.173, 21.733], [6.238, 2.925, 22.021], [7.677, 9.923, 23.548], [8.12, 1.241, 15.097], [9.011, 5.641, 16.029], [6.239, 9.923, 22.022], [4.37, 10.335, 17.771], [6.096, 6.377, 19.876], [0.988, 2.925, 22.018], [1.452, 0.758, 17.611], [8.825, 4.675, 23.12], [2.102, 1.174, 21.73], [7.721, 4.261, 16.516], [0.99, 6.425, 22.021], [6.152, 9.939, 19.85], [5.248, 4.639, 19.243], [4.833, 8.18, 21.54], [4.865, 2.924, 23.489], [4.159, 4.644, 15.838], [4.586, 6.581, 14.252], [3.05, 1.124, 19.544], [0.958, 6.458, 19.919], [6.01, 2.864, 19.854], [4.547, 8.197, 16.344], [9.7, 8.193, 12.999], [3.632, 8.948, 12.506], [9.514, 1.176, 18.916], [4.831, 1.167, 15.801], [2.25, 6.474, 18.31], [0.563, 5.425, 17.673], [8.622, 6.117, 12.462], [1.523, 10.307, 13.144], [3.053, 7.148, 13.153], [0.808, 9.844, 15.772], [2.858, 3.613, 12.319], [9.554, 2.809, 15.626]]}, "run_times": ["melt and quench of 2 cells with the learned potential PET-MAD, 64 runs (162 atoms): 2,131 to 4,715 s each on 4 vCPUs (AMD EPYC, Intel Xeon).", "r²SCAN relaxation, 127 runs (162 atoms): 116 to 2,075 s each on 16 vCPUs (AMD EPYC, Intel Xeon).", "HSE06 single point, 3 runs (162 atoms): 518 to 958 s each on 16 vCPUs (AMD EPYC)."]}